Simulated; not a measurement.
{"formula": "Ba3In2O5F2", "space_group": "I4/mmm", "property": "surface energy and band edges", "of": {"face": "(0 0 1)", "termination": "F, with Ba at 0.62 Å beneath it as cut"}, "method": {"name": "r²SCAN on a slab, with HSE06 for the band edges that are marked so", "program": "dft", "known_error": "In our tests on ten faces, ionisation energies were on average 0.4 eV off in HSE06 and 0.8 in r²SCAN, and up to 1.1 and 1.7 too low (MgO), and seven faces' affinities 0.3 and 0.4 eV off on average, and up to 0.9 and 1.2; the surface energy is untested."}, "notes": ["The cut breaks 11.3 Ba–F (2.72 Å) bonds per nm², for the two new faces together.", "The slab is bare and stoichiometric. A learned potential (PET-OMat) chose its cut and starting positions, from which r²SCAN relaxed it, with its middle held. A reconstruction may have been missed.", "The remaining notes are on the crystal's structure and ground state.", "The gap of an oxide of Zn, Cd, In or tetravalent Sn in r²SCAN is often half the real one."], "values": {"surface_energy_J_per_m2": 0.34, "ionisation_energy_eV": 3.4, "electron_affinity_eV": 0.98, "ionisation_energy_hse06_eV": 3.95, "electron_affinity_hse06_eV": 0.74, "gap_at_face_eV": 2.42, "tensile_surface_stress_averaged_over_directions_N_per_m": 0.5, "outer_atoms_move_out_from_slab_middle_A": {"F": -0.11}}, "structure": {"cell": {"a": 4.2, "c": 22.729}, "sites": [["Ba", "2a", 0, 0, 0], ["Ba", "4e", 0, 0, 0.1765], ["In", "4e", 0, 0, 0.4082], ["O", "2b", 0, 0, 0.5], ["O", "8g", 0, 0.5, 0.1039], ["F", "4e", 0, 0, 0.296]], "relaxed_in": "r²SCAN", "starting_structure": "a calculated one from the Materials Project", "slab": {"atoms": 24, "thickness_A": 22.7, "surface_cell": {"a": 4.2, "b": 4.2, "gamma": 90.0}}}, "ground_state": {"method": "r²SCAN", "program": "dft", "energy_above_hull_meV_per_atom": 10, "magnetic_order": "none"}, "run_times": {"this_property": ["The learned potential PET-OMat, first guess at the structure, which DFT may not use (12 atoms): 7 s on 4 vCPUs (Intel Xeon).", "The learned potential PET-OMat, screening and relaxations of candidate slabs, 3 runs (at most 128 atoms): from 65 s (1 face) to 4.3 min (13 faces) on 16 vCPUs (Intel Xeon), summing to 7.4 min.", "r²SCAN relaxation in a fixed cell (12 atoms, 16 k-points, cell with vacuum, 5 steps): 13 s on 4 vCPUs (AMD EPYC).", "r²SCAN relaxation in a fixed cell, 5 runs (cell with vacuum): from 7 s (24 atoms, 16 k-points, 2 steps) to 4.3 min (144 atoms, 6 k-points, 8 steps) on 16 vCPUs (AMD EPYC), summing to 7.3 min.", "r²SCAN single point, 6 runs: from 8 s (12 atoms, 25 k-points, cell with vacuum) to 77 s (60 atoms, 3 k-points, cell with vacuum) on 4 vCPUs, summing to 2.4 min.", "r²SCAN single point, 6 runs: from 15 s (24 atoms, 88 k-points) to 2.6 min (144 atoms, 8 k-points, cell with vacuum) on 16 vCPUs (AMD EPYC), summing to 5.6 min.", "r²SCAN single point with band energies, 3 runs (cell with vacuum): from 15 s (24 atoms, 25 k-points, bands at 23 k-points) to 4.0 min (144 atoms, 8 k-points, bands at 17 k-points) on 16 vCPUs (AMD EPYC), summing to 5.6 min.", "r²SCAN single point with band energies (12 atoms, 49 k-points, bands at 1 k-point): 11 s on 4 vCPUs (Intel Xeon).", "HSE06 single point with band energies (12 atoms, 49 k-points, bands at 2 k-points): 32 s on 16 vCPUs (AMD EPYC).", "HSE06 single point, 2 runs (cell with vacuum): 25 s (12 atoms, 9 k-points) and 15 min (60 atoms, 3 k-points) on 16 vCPUs (AMD EPYC).", "HSE06 single point (96 atoms, 4 k-points, cell with vacuum): 2.9 h on 32 vCPUs (Intel Xeon).", "Together these used 105 vCPU-hours.", "These runs were for 3 cuts of its faces together."]}}